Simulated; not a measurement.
{"formula": "SrPtGaGe2", "space_group": "I-4m2", "property": "relaxed structure and formation energy", "method": {"name": "r²SCAN", "program": "our DFT code", "known_error": "On alloys and other crystals with few anions or none in our tests, it missed measured formation enthalpies by 0.05 eV per atom and volumes by 1.5% on average. Its competing phases and elements may have used any of our builds. Put on one zero, their energies agreed within 0.13 meV per atom in nine of ten, but about one magnetic run in fifty ended in another state."}, "notes": ["A learned potential took the relaxation's first steps, and DFT finished it. No distortion of lower symmetry was looked for, except any that an order of spins or orbitals brings, so the crystal may be unstable against one.", "The values with spin–orbit coupling rest on a further run, with no atom moved. All the others leave it out. In our tests on six compounds, our DFT code and VASP differed by 0.01 eV per atom on average in the coupling's effect on the formation energy.", "The hull is built from a list of measured and predicted phases of these elements, in the same method. Most of those were relaxed by a learned potential and then loosely by DFT, which in a few left the potential's cell as it was.", "In our tests the cohesive energies of 22 transition metals missed by 0.4 eV per atom on average, and a compound carries its elements' errors in proportion.", "The states at the Fermi level are averaged over about 0.1 eV.", "The formation energy is relative to fcc Sr (ferromagnetic in r²SCAN, unlike the real metal; the moments lower that metal by about 8 meV per Sr atom), fcc Pt, α-Ga and diamond Ge.", "Our list of phases has no other structure of this formula, so none was compared."], "values": {"formation_energy_eV_per_atom": -0.59, "energy_above_hull_meV_per_atom": 99, "cohesive_energy_eV_per_atom": 4.21, "band_gap_eV": 0.0, "states_at_fermi_level_per_eV_per_atom": 0.24, "unenhanced_sommerfeld_coefficient_mJ_per_K2_per_mol_of_atoms": 0.57, "density_g_per_cm3": 8.19, "volume_Å3_per_atom": 20.18, "magnetic_order": "none", "formation_energy_with_spin_orbit_eV_per_atom": -0.575, "band_gap_with_spin_orbit_eV": 0.0, "states_at_fermi_level_with_spin_orbit_per_eV_per_atom": 0.25, "dimensions_of_bonding": 3, "is_polar": false, "nearest_neighbours_Å": {"Ga–Ge": 2.57, "Pt–Ge": 2.57, "Sr–Ge": 3.34}, "neighbours": {"Sr": "8 Ge at 3.34 Å, 4 Pt at 3.44 Å and 4 Ga at 3.44 Å", "Pt": "4 Ge at 2.57 Å, 4 Ga at 3.08 Å and 4 Sr at 3.44 Å", "Ga": "4 Ge at 2.57 Å, 4 Pt at 3.08 Å and 4 Sr at 3.44 Å", "Ge": "2 Pt at 2.57 Å, 2 Ga at 2.57 Å, 1 Ge at 2.59 Å and 4 Sr at 3.34 Å"}, "lowest_mixture_of_other_formulas": [{"formula": "SrPtGe3", "space_group": "I4mm", "share_of_atoms": 0.417, "formation_energy_eV_per_atom": -0.657, "structure_is_from": "the Materials Project"}, {"formula": "Sr2PtGe3", "space_group": "Fmmm", "share_of_atoms": 0.3, "formation_energy_eV_per_atom": -0.827, "structure_is_from": "Alexandria"}, {"formula": "PtGa2", "space_group": "Fm-3m", "share_of_atoms": 0.15, "formation_energy_eV_per_atom": -0.63, "structure_is_from": "the Materials Project"}, {"formula": "SrPtGa6", "space_group": "P4/mmm", "share_of_atoms": 0.133, "formation_energy_eV_per_atom": -0.552, "structure_is_from": "OQMD"}], "energy_above_that_mixture_meV_per_atom": 99}, "structure": {"cell": {"a": 4.354, "c": 10.642}, "sites": [["Sr", "2a", 0, 0, 0], ["Pt", "2c", 0, 0.5, 0.25], ["Ga", "2d", 0, 0.5, 0.75], ["Ge", "4e", 0, 0, 0.3783]], "relaxed_in": "r²SCAN", "before_relaxation": {"source": "a calculated one from the Alexandria database", "space_group": "I-4m2", "cell": {"a": 4.422, "c": 10.647}, "sites": [["Sr", "2a", 0, 0, 0], ["Pt", "2c", 0, 0.5, 0.25], ["Ga", "2d", 0, 0.5, 0.75], ["Ge", "4e", 0, 0, 0.3784]]}}, "notes_on_the_results": {"notes": ["No moments survive from a start with parallel spins."]}, "run_times": {"relaxation_and_ground_state": ["The learned potential PET-MAD, first guess at the structure, which DFT may not use (5 atoms): 13 s on 4 vCPUs (Intel Xeon).", "Our DFT code, r²SCAN single point, 4 runs (5 atoms): from 7 s (400 k-points, light settings) to 13 s (864 k-points) on 4 vCPUs (AMD EPYC), summing to 39 s.", "Our DFT code, r²SCAN relaxation, 2 runs (5 atoms, 5 steps): 14 s (400 k-points) and 24 s (864 k-points) on 4 vCPUs (AMD EPYC).", "Our DFT code, r²SCAN single point with band energies (5 atoms, 512 k-points, bands at 199 k-points): 22 s on 4 vCPUs (AMD EPYC).", "Our DFT code, r²SCAN single point with density of states (5 atoms, 243 k-points, 1,944-point k-mesh for the density of states): 19 s on 4 vCPUs (AMD EPYC).", "Our DFT code, r²SCAN+SOC single point with density of states (5 atoms, 243 k-points, 1,944-point k-mesh for the density of states): 17 s on 16 vCPUs (AMD EPYC).", "Together these used 13 vCPU-minutes."]}}